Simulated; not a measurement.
{"material": "Ni(111) on IrO₂(101) (rutile structure)", "family": "metal films on ceramics with which they would react", "design": {"metal": "Ni(111)", "substrate": "IrO2(101)"}, "interface": "Ni(111) on IrO₂(101) (rutile structure)", "metal_structure": "fcc", "model": "A clean film on a clean face, at 0 K. It is strained to a common cell with at least six of its atoms to a layer, and never to a smaller one or a multiple of that, even where the two lattices match, so it usually meets the face at many different sites. The work of adhesion is the work to part them, or twice the metal's surface energy if that is less. The contact angle follows from it by the Young–Dupré equation.", "method": "r²SCAN+rVV10 with PAW at 450 eV, in the DFT code. The learned potential PET-MAD searched for the face's reconstruction and the film's placing, and DFT relaxed the lowest that it found, with the ceramic's lower half held and the film's outer layers rigid. There is no dipole correction. Each material's crystal and surface energy, and an insulator's band edges, were calculated once beforehand, and aren't among this design's timed runs.", "check_against_measurements": {"summary": "This method failed its check. On 45 pairs that would react, changes in the work of adhesion were 1.3 J/m² from those of liquid drops, mostly read at second hand, where 0.45 was allowed and predicting none gives 0.94. Under half of the large changes had the right sign. The drops' works were divided by 0.78, for temperature. A real drop lies on the products of its reaction, while this film lies on the unreacted crystal. The angle was not scored, and the height and any barrier are unchecked.", "properties": {}}, "known_limit": "The work to part is the strained film's, while the metal's surface energy is the unstrained one. The contact angle, the cap on the work of adhesion and any interface energy therefore mix the two, and may be biased where the strain changes the film's area by over 5%, as it does in this cell. The size of that bias wasn't calculated. There is no Hubbard U, and no spin unless the metal is a magnet, so the oxide's metal ions at the cut face may be poorly described.", "warnings": ["The pair was screened for reactions by a potential with no spin, which can miss this metal's."], "work_of_adhesion_J_per_m2": 2.88, "work_to_part_J_per_m2": 2.88, "work_to_part_before_sides_relax_J_per_m2": 3.89, "work_to_part_by_PET_MAD_J_per_m2": 2.62, "given_back_as_sides_relax_J_per_m2": {"film": 0.37, "ceramic": 0.65}, "contact_angle_degrees": 80, "metal_surface_energy_J_per_m2": 2.47, "ceramic_surface_energy_mean_of_both_faces_J_per_m2": 2.29, "first_layer_above_highest_ceramic_atom_angstrom": 1.45, "first_layer_to_nearest_ceramic_atom": {"Ni–O": {"least_angstrom": 1.87, "mean_angstrom": 2.09, "film_atoms": 15, "film_atoms_near_the_least": 12, "near_means_within_angstrom": 0.35}, "Ni–Ir": {"least_angstrom": 2.54, "mean_angstrom": 2.71, "film_atoms": 15, "film_atoms_near_the_least": 14, "near_means_within_angstrom": 0.35}}, "in_the_top_angstrom_of_a_cell_of_the_bare_face": "2 O and 2 Ir", "area_angstrom2": 73.5, "film_principal_strains": [-0.0152, -0.0439], "angle_as_laid_between_film_shortest_in_plane_bond_and_face_shortest_repeat_degrees": 8.7, "k_mesh": [4, 3, 1], "crystals": ["IrO₂ is indexed in P42/mnm, with a = 4.473 Å, c = 3.159 Å, as DFT relaxed it. It started from the Crystallography Open Database's entry 2101854, which PET-MAD relaxed first."], "structure_relaxed_by_PET_MAD": {"cell_angstrom": [[-5.476, 4.473, 0.0], [-5.476, -8.946, 0.0], [0.0, 0.0, 27.93]], "elements": ["O", "O", "O", "O", "O", "O", "Ir", "Ir", "Ir", "Ir", "Ir", "Ir", "O", "O", "O", "O", "O", "O", "O", "O", "O", "O", "O", "O", "Ir", "Ir", "Ir", "Ir", "Ir", "Ir", "O", "O", "O", "O", "O", "O", "O", "O", "O", "O", "O", "O", "Ir", "Ir", "Ir", "Ir", "Ir", "Ir", "O", "O", "O", "O", "O", "O", "O", "O", "O", "O", "O", "O", "Ir", "Ir", "Ir", "Ir", "Ir", "Ir", "O", "O", "O", "O", "O", "O", "Ni", "Ni", "Ni", "Ni", "Ni", "Ni", "Ni", "Ni", "Ni", "Ni", "Ni", "Ni", "Ni", "Ni", "Ni", "Ni", "Ni", "Ni", "Ni", "Ni", "Ni", "Ni", "Ni", "Ni", "Ni", "Ni", "Ni", "Ni", "Ni", "Ni", "Ni", "Ni", "Ni", "Ni", "Ni", "Ni", "Ni", "Ni", "Ni", "Ni", "Ni", "Ni", "Ni", "Ni", "Ni", "Ni", "Ni", "Ni", "Ni", "Ni", "Ni", "Ni", "Ni", "Ni", "Ni", "Ni", "Ni", "Ni", "Ni", "Ni"], "positions_angstrom": [[-4.79, -5.831, 5.5], [-4.79, 3.115, 5.5], [-4.79, -1.358, 5.5], [-7.529, -0.879, 5.5], [-7.529, -5.352, 5.5], [-2.052, -0.879, 5.5], [-9.053, -4.578, 6.265], [-3.577, -0.105, 6.265], [-3.577, -4.578, 6.265], [-6.315, -2.132, 6.265], [-6.315, -6.605, 6.265], [-6.315, 2.341, 6.265], [-7.952, -3.113, 7.021], [-2.476, 1.36, 7.021], [-2.476, -3.113, 7.021], [-5.214, -8.07, 7.021], [-5.214, 0.876, 7.021], [-5.214, -3.597, 7.021], [-6.599, -1.388, 8.056], [-6.599, -5.862, 8.056], [-1.123, -1.388, 8.056], [-3.861, -5.322, 8.056], [-9.337, -5.322, 8.056], [-3.861, -0.848, 8.056], [-5.468, -8.925, 8.81], [-5.468, 0.021, 8.81], [-5.468, -4.452, 8.81], [-8.206, -2.258, 8.81], [-2.73, 2.215, 8.81], [-2.73, -2.258, 8.81], [-9.815, -3.092, 9.618], [-4.339, 1.381, 9.618], [-4.339, -3.092, 9.618], [-7.077, -3.618, 9.618], [-1.601, 0.856, 9.618], [-7.077, 0.856, 9.618], [-8.403, -1.397, 10.614], [-8.413, -5.865, 10.616], [-2.934, -1.383, 10.618], [-5.664, -0.843, 10.615], [-5.667, -5.325, 10.617], [-5.678, 3.629, 10.619], [-7.283, -4.483, 11.415], [-1.814, 0.012, 11.422], [-7.283, 0.002, 11.402], [-4.547, -6.717, 11.413], [-4.557, 2.241, 11.419], [-4.548, -2.237, 11.407], [-6.158, -3.094, 12.194], [-6.166, -7.552, 12.181], [-6.196, 1.423, 12.171], [-8.908, -3.648, 12.183], [-3.428, 0.866, 12.205], [-3.447, -3.651, 12.164], [-4.725, -5.906, 13.223], [-4.749, 3.047, 13.245], [-4.736, -1.402, 13.211], [-7.46, -0.838, 13.193], [-7.478, -5.323, 13.22], [-1.992, -0.782, 13.254], [-9.101, -4.515, 14.033], [-3.64, -0.026, 14.068], [-3.607, -4.533, 14.011], [-6.356, -2.207, 14.034], [-6.353, -6.668, 14.05], [-6.406, 2.269, 14.051], [-8.012, -3.029, 14.768], [-2.514, 1.456, 14.843], [-2.598, -3.023, 14.765], [-5.165, -8.053, 14.842], [-5.366, 0.726, 14.79], [-5.269, -3.705, 14.815], [-8.731, -6.266, 16.094], [-10.588, -4.825, 16.257], [-10.898, -7.212, 16.348], [-11.293, -9.588, 16.098], [-12.494, -3.339, 16.468], [-12.718, -5.718, 16.397], [-13.169, -8.121, 16.462], [-13.539, -10.466, 15.955], [-8.283, -3.917, 16.398], [-14.594, -4.297, 16.565], [-14.824, -6.468, 15.772], [-15.351, -9.04, 16.383], [-10.239, -2.461, 16.346], [-17.032, -7.43, 16.484], [-12.022, -0.982, 16.309], [-7.944, -5.209, 18.364], [-9.749, -3.713, 18.404], [-10.129, -6.08, 18.314], [-10.513, -8.486, 18.424], [-11.583, -2.215, 18.418], [-11.943, -4.599, 18.418], [-12.309, -7.0, 18.434], [-12.688, -9.398, 18.337], [-13.034, -11.737, 18.388], [-13.8, -3.09, 18.452], [-14.126, -5.532, 18.44], [-14.527, -7.879, 18.41], [-14.862, -10.279, 18.339], [-16.306, -6.351, 18.386], [-16.705, -8.784, 18.421], [-7.115, -4.105, 20.429], [-8.941, -2.614, 20.429], [-9.306, -4.999, 20.429], [-9.671, -7.385, 20.429], [-10.766, -1.122, 20.429], [-11.131, -3.508, 20.429], [-11.496, -5.894, 20.429], [-11.861, -8.28, 20.429], [-12.226, -10.665, 20.429], [-12.956, -2.017, 20.429], [-13.322, -4.403, 20.429], [-13.687, -6.788, 20.429], [-14.052, -9.174, 20.429], [-15.512, -5.297, 20.429], [-15.877, -7.683, 20.429], [-8.819, -6.291, 22.43], [-10.644, -4.8, 22.43], [-11.01, -7.186, 22.43], [-11.374, -9.572, 22.43], [-12.47, -3.309, 22.43], [-12.835, -5.695, 22.43], [-13.2, -8.081, 22.43], [-13.565, -10.466, 22.43], [-8.454, -3.906, 22.43], [-14.66, -4.204, 22.43], [-15.025, -6.59, 22.43], [-15.39, -8.975, 22.43], [-10.279, -2.415, 22.43], [-17.216, -7.484, 22.43], [-12.105, -0.924, 22.43]]}, "structure_relaxed_by_DFT": {"cell_angstrom": [[-5.476, 4.473, 0.0], [-5.476, -8.946, 0.0], [0.0, 0.0, 27.93]], "elements": ["O", "O", "O", "O", "O", "O", "Ir", "Ir", "Ir", "Ir", "Ir", "Ir", "O", "O", "O", "O", "O", "O", "O", "O", "O", "O", "O", "O", "Ir", "Ir", "Ir", "Ir", "Ir", "Ir", "O", "O", "O", "O", "O", "O", "O", "O", "O", "O", "O", "O", "Ir", "Ir", "Ir", "Ir", "Ir", "Ir", "O", "O", "O", "O", "O", "O", "O", "O", "O", "O", "O", "O", "Ir", "Ir", "Ir", "Ir", "Ir", "Ir", "O", "O", "O", "O", "O", "O", "Ni", "Ni", "Ni", "Ni", "Ni", "Ni", "Ni", "Ni", "Ni", "Ni", "Ni", "Ni", "Ni", "Ni", "Ni", "Ni", "Ni", "Ni", "Ni", "Ni", "Ni", "Ni", "Ni", "Ni", "Ni", "Ni", "Ni", "Ni", "Ni", "Ni", "Ni", "Ni", "Ni", "Ni", "Ni", "Ni", "Ni", "Ni", "Ni", "Ni", "Ni", "Ni", "Ni", "Ni", "Ni", "Ni", "Ni", "Ni", "Ni", "Ni", "Ni", "Ni", "Ni", "Ni", "Ni", "Ni", "Ni", "Ni", "Ni", "Ni"], "positions_angstrom": [[-4.79, -5.831, 5.5], [-4.79, 3.115, 5.5], [-4.79, -1.358, 5.5], [-7.529, -0.879, 5.5], [-7.529, -5.352, 5.5], [-2.052, -0.879, 5.5], [-9.053, -4.578, 6.265], [-3.577, -0.105, 6.265], [-3.577, -4.578, 6.265], [-6.315, -2.132, 6.265], [-6.315, -6.605, 6.265], [-6.315, 2.341, 6.265], [-7.952, -3.113, 7.021], [-2.476, 1.36, 7.021], [-2.476, -3.113, 7.021], [-5.214, -8.07, 7.021], [-5.214, 0.876, 7.021], [-5.214, -3.597, 7.021], [-6.599, -1.388, 8.056], [-6.599, -5.862, 8.056], [-1.123, -1.388, 8.056], [-3.861, -5.322, 8.056], [-9.337, -5.322, 8.056], [-3.861, -0.848, 8.056], [-5.468, -8.925, 8.81], [-5.468, 0.021, 8.81], [-5.468, -4.452, 8.81], [-8.206, -2.258, 8.81], [-2.73, 2.215, 8.81], [-2.73, -2.258, 8.81], [-9.815, -3.092, 9.618], [-4.339, 1.381, 9.618], [-4.339, -3.092, 9.618], [-7.077, -3.618, 9.618], [-1.601, 0.856, 9.618], [-7.077, 0.856, 9.618], [-8.406, -1.398, 10.601], [-8.409, -5.868, 10.607], [-2.93, -1.385, 10.611], [-5.663, -0.846, 10.605], [-5.669, -5.32, 10.607], [-5.673, 3.635, 10.611], [-7.281, -4.478, 11.403], [-1.808, 0.016, 11.415], [-7.282, -0.005, 11.388], [-4.55, -6.71, 11.407], [-4.551, 2.239, 11.406], [-4.545, -2.238, 11.397], [-6.148, -3.104, 12.182], [-6.168, -7.541, 12.176], [-6.192, 1.417, 12.161], [-8.911, -3.645, 12.16], [-3.428, 0.862, 12.184], [-3.438, -3.645, 12.146], [-4.738, -5.885, 13.208], [-4.737, 3.058, 13.21], [-4.758, -1.381, 13.171], [-7.488, -0.882, 13.146], [-7.48, -5.3, 13.207], [-1.983, -0.779, 13.235], [-9.105, -4.492, 13.994], [-3.634, -0.032, 14.036], [-3.582, -4.53, 13.981], [-6.353, -2.196, 14.022], [-6.358, -6.645, 14.042], [-6.37, 2.278, 14.02], [-8.016, -3.024, 14.772], [-2.535, 1.466, 14.817], [-2.534, -3.036, 14.733], [-5.189, -8.062, 14.804], [-5.346, 0.743, 14.775], [-5.088, -3.514, 14.869], [-8.78, -6.298, 16.161], [-10.644, -4.859, 16.232], [-10.942, -7.237, 16.4], [-11.351, -9.586, 16.138], [-12.529, -3.364, 16.47], [-12.791, -5.747, 16.443], [-13.208, -8.119, 16.48], [-13.571, -10.498, 16.074], [-8.334, -3.947, 16.425], [-14.63, -4.334, 16.572], [-14.915, -6.508, 15.732], [-15.407, -9.071, 16.41], [-10.274, -2.482, 16.371], [-17.121, -7.463, 16.532], [-12.068, -0.997, 16.404], [-7.965, -5.24, 18.404], [-9.785, -3.752, 18.413], [-10.148, -6.111, 18.351], [-10.53, -8.517, 18.452], [-11.608, -2.253, 18.448], [-11.967, -4.638, 18.426], [-12.334, -7.032, 18.46], [-12.709, -9.436, 18.35], [-13.068, -11.779, 18.432], [-13.815, -3.127, 18.468], [-14.156, -5.563, 18.459], [-14.546, -7.915, 18.434], [-14.89, -10.31, 18.368], [-16.335, -6.396, 18.422], [-16.723, -8.811, 18.448], [-7.128, -4.14, 20.462], [-8.953, -2.648, 20.462], [-9.318, -5.034, 20.462], [-9.683, -7.42, 20.462], [-10.778, -1.157, 20.462], [-11.143, -3.543, 20.462], [-11.508, -5.929, 20.462], [-11.874, -8.314, 20.462], [-12.239, -10.7, 20.462], [-12.969, -2.052, 20.462], [-13.334, -4.438, 20.462], [-13.699, -6.823, 20.462], [-14.064, -9.209, 20.462], [-15.524, -5.332, 20.462], [-15.89, -7.718, 20.462], [-8.831, -6.326, 22.463], [-10.657, -4.835, 22.463], [-11.022, -7.221, 22.463], [-11.387, -9.607, 22.463], [-12.482, -3.344, 22.463], [-12.847, -5.73, 22.463], [-13.212, -8.116, 22.463], [-13.577, -10.501, 22.463], [-8.466, -3.941, 22.463], [-14.673, -4.239, 22.463], [-15.038, -6.624, 22.463], [-15.403, -9.01, 22.463], [-10.292, -2.45, 22.463], [-17.228, -7.519, 22.463], [-12.117, -0.958, 22.463]]}, "notes_on_the_results": {"warnings": ["By PET-MAD's energies of known phases, these two would react, by 0.07 eV an atom. This is their contact before any new phase has grown."]}, "run_times": ["search of a film's placings with PET-MAD (132 atoms): 89 s on 16 vCPUs (AMD EPYC).", "r²SCAN+rVV10 relaxation of a slab (132 atoms): 1,075 s on 60 vCPUs (Intel Xeon).", "r²SCAN+rVV10 relaxation of a slab, 4 runs (60 to 72 atoms): 57 to 2,555 s each on 16 vCPUs (AMD EPYC, Intel Xeon)."]}